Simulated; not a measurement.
{"formula": "Rh4Pd2In2C", "space_group": "P4/mmm", "property": "optical response and colour of a metal", "method": {"name": "r²SCAN", "program": "dft", "known_error": "In our tests on 21 metals, its reflectance near 633 nm missed the measured one by 4 percentage points in the median, but by 19 to 28 in copper, TiN and AuAl₂, and in an earlier test by 38 in VN."}, "notes": ["The spectrum is that of independent particles, without local fields or spin–orbit coupling. The free electrons' damping isn't calculated, but taken as 0.1 eV. The transitions between bands are smeared by 0.1 eV, and their lifetimes, which would smooth peaks and dips, are left out.", "A reflectance is a flat surface's at normal incidence, and the colour is that of its mirror reflection in daylight. They and ε are means over polarisations. The film is free-standing and has that mean ε, and the sunlight is AM1.5G. The sphere is far smaller than the wavelength, and a value for a range is a mean over photon energy.", "The lowest plasmon is taken as the first energy at which ε₁ rises through zero with an ε₂ under 2, or under 5 if that zero is sharp. The strongest peak of energy loss can lie far higher. Over 8 eV ε₁ often grazes zero, so the plasmon can be many eV wide, and another zero could have counted. Its energy hasn't been tested against measurement."], "structure": {"cell": {"a": 4.081, "c": 7.871}, "sites": [["Rh", "2e", 0, 0.5, 0.5], ["Rh", "2g", 0, 0, 0.2479], ["Pd", "2f", 0, 0.5, 0], ["In", "2h", 0.5, 0.5, 0.2421], ["C", "1b", 0, 0, 0.5]], "relaxed_in": "r²SCAN", "starting_structure": "a calculated one, made by putting other elements into a structure from the Materials Project or the Crystallography Open Database and relaxing it with the learned potential PET-OMat"}, "values": {"unscreened_plasma_energy_of_free_electrons_eV": 3.51, "least_unscreened_plasma_energy_over_polarisations_eV": 3.45, "polarisation_of_plasmon_and_onset": "none, as they are those of the mean ε", "lowest_plasmon_eV": 21.09, "interband_onset_eV": null, "reflectance_percent": {"450 nm": 57, "550 nm": 63, "633 nm": 67, "650 nm": 68}, "permittivity_at_633_nm": {"ε1": -12, "ε2": 26}, "interband_ε2": {"0.5 eV": 53, "0.75 eV": 40, "1 eV": 36, "1.25 eV": 34, "1.5 eV": 38, "2 eV": 24, "3 eV": 10, "5 eV": 7.1}, "plasmonic_quality_−ε1/ε2_at_633_nm": 0.45, "colour_CIELAB": {"L*": 84, "a*": 1, "b*": 6, "C*": 6}, "sunlight_absorbed_by_an_opaque_piece_percent": 38, "daylight_through_a_10_nm_film_percent": 22, "width_of_hyperbolic_range_eV": 0.0, "absorption_of_a_small_sphere_in_water_um2_per_um3": {"400 to 700 nm": 18, "700 to 1350 nm": 3.6}, "mean_interband_ε2_from_800_to_2500_nm": 37}, "ground_state": {"method": "r²SCAN", "program": "dft", "energy_above_hull_meV_per_atom": 41, "magnetic_order": "none"}, "notes_on_the_results": {"notes": ["The mean ε₁ first rises through zero at 0.88 eV, but with an ε₂ of 38 that is too damped to count as a plasmon. The lowest zero that is sharp, or has little loss, is the plasmon at 21.09 eV.", "The mean ε₂ of the transitions between bands is already over 1 at 0.3 eV, the lowest energy that is looked at, so no onset is given. A clear window, in which it stays under 1 just above the plasmon, is looked for only where the plasmon lies under 5 eV.", "The absorption of a small sphere of it in water has no strong, clear peak between 0.5 and 5 eV, but rises to 54 μm² per μm³ by 5 eV. The sphere's plasmon needs ε₁ near −3.5 and a small ε₂.", "From 3.62 eV to 4.19 eV, ε₁ is negative for one polarisation and positive for another, and that is the widest of several such stretches. But to count as hyperbolic it has to be larger in size than ε₂ in both, and no such range is 0.05 eV wide. Within that stretch it comes nearest at 3.68 eV, where ε is −1.2 + 8.6i across c and 0.74 + 5.3i along c."]}, "run_times": {"this_property": ["r²SCAN single point with independent-particle optics (9 atoms, 486 k-points, 139 bands, k·p interpolation between the k-points): 76 s on 4 vCPUs (AMD EPYC)."]}}